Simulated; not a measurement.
{"property": "adsorption energy", "adsorbate": "AlMe2(OiPr)", "adsorbate_name": "isopropoxodimethylaluminium", "adsorbate_formula": "C5H13AlO", "surface": "TiN(111), with a full layer of NH in the places of the next N", "series": ["Adsorption of compounds of Al on TiN(111), with a full layer of NH in the places of the next N, changing the ligands", "Adsorption of AlMe2(OiPr) on NHx-ended nitrides, changing the nitride", "Adsorption of AlMe2(OiPr) on TiN(111), changing how the surface is ended"], "definition": "The energy of the slab with one adsorbate, less those of the relaxed clean slab and the free adsorbate, so that a negative one means binding. It has no zero-point, thermal or spin–orbit term.", "method": "Plane-wave PAW DFT, with a dipole correction and Gaussian smearing of 0.2 eV, extrapolated to none. r²SCAN+rVV10 relaxed the slabs at a cutoff of 570 eV with a shifted 2×2 mesh, and their energies are single points with a shifted 3×3 mesh. rev-vdW-DF2 and vdW-DF2 each relaxed the lowest structure and its references again, with no search of its own (so a looser form may be lower in it) and with the slab scaled to its own lattice, at 510 eV (570 for vdW-DF2). The free adsorbate is in a box, at Γ with 0.01 eV of smearing, relaxed from a conformer that the learned potential OrbMol chose. The DFT code's cutoffs are the middle of a smooth edge, and its single points have its search for lower electronic states. The slab's runs have no spin.", "slab": "The slab was cut from the bulk crystal, with 7 atomic layers, of which 4 are Ti. The lowest 3 are held at the bulk's places. A held layer of O covers its back. Its cell has 48 Ti, 48 N, 12 H and 12 O, and one adsorbate on one side, which is 1.08 per nm².", "search": "The learned potential PET-MAD with D3 and another learned potential proposed poses from 240 starts and 48 further moves. DFT took a few steps in 10 trials, and went on to relax 5. The search was for the whole molecule, and didn't look for its reactions, whose products may lie much lower. Starts were put in contact, so a barrier may lie between the gas and a structure here.", "known_errors": "This sort of face wasn't checked against measurements. On others r²SCAN+rVV10 mostly bound small adsorbates too strongly, with mean errors of 23% for atoms, radicals and CO on bare metals, 31% for other molecules there and 41% on bare conducting compounds. Against the RPA on its own structures, on Cu, Ru, Mo and TiN, r²SCAN+rVV10 bound molecules more strongly by 0.42 eV on average (44%, in 38 cases), and atoms and radicals by 0.45 eV (12%, in 17). rev-vdW-DF2 did so by 21% and 13%. In 70 random cases, two searches that were at least as thorough as this one differed by over 0.05 eV in five (by up to 1.2 eV, or about 50%), and in a sixth only one of them found a minimum with the molecule whole. So a lower structure is missed in a few per cent or more. In 25 cases, 1.3 to 2 times the area moved the energy by 0.02 eV on average (1%), and 0.19 at most. On ten metallic faces two more held layers moved CO's and O's energies by 0.06 eV on average (2%), and by 0.13 at most.", "notes": ["The full, ordered layer is an idealised ending.", "The energies count from a single molecule, but its vapour can be largely dimers or larger clusters, from which it would bind less strongly."], "adsorption_energy_eV": {"r²SCAN+rVV10": -1.39, "rev-vdW-DF2": -1.17, "vdW-DF2": -0.8}, "agreement": "The 3 functionals agree on the sign. They span 0.59 eV, or 42% of r²SCAN+rVV10's value.", "log10_of_the_desorption_rate_per_s": {"about": "Only an estimate, which takes the binding energy for the barrier. Its prefactor of 1e16 per second is assumed, and could be off by two or three powers of ten. Each 0.1 eV of error in the energy is about another, and r²SCAN+rVV10 mostly binds too strongly, so the true rate is probably higher, and may lie outside the range. A reaction may come first.", "150 °C": {"r²SCAN+rVV10": -1, "range_over_the_functionals": [-1, 6]}, "300 °C": {"r²SCAN+rVV10": 4, "range_over_the_functionals": [4, 9]}}, "in_r²SCAN+rVV10": {"geometry": {"about": "A bond here is a distance within 0.4 Å of the sum of two covalent radii, or 0.3 Å with H.", "binding": "Its Al is bonded to 1 N of the surface. It accepts 1 hydrogen bond. Within the slab 1 Ti–H bond formed.", "bonds_to_the_surface": {"adsorbate Al (which had bonds to 2 C and 1 O) to surface N (which had bonds to 1 H and 3 Ti)": {"ang": [1.98], "bond_index_ICOBI": [0.53]}}, "hydrogen_bonds_ang": [{"surface N–H···O": 1.7}], "height_of_its_lowest_Al_over_the_outermost_N_ang": 2.12, "its_most_changed_bonds_free_and_adsorbed_ang": {"Al–O": [[1.698, 1.772]], "Al–C": [[1.949, 1.997], [1.94, 1.986]]}, "angles_free_and_adsorbed_deg": {"at its bonded Al": [[116.4, 118.4, 125.2], [107.2, 109.2, 112.2]]}, "largest_move_in_the_slab_but_for_H_ang": {"N": 0.21}, "shortest_distance_to_its_periodic_images_ang": 3.85}, "parts_of_the_energy_eV": {"straining_the_slab": 0.92, "straining_the_adsorbate": 1.02, "between_its_periodic_images_without_the_slab": -0.02, "joining_the_two_in_those_shapes": -3.31}, "rVV10's_term_within_the_whole_eV": -0.59, "bader_charges_e": {"net_on_the_adsorbate's_atoms": 0.04, "at_its_closest_bonds_before_and_after": {"adsorbate Al (which had bonds to 2 C and 1 O)": [2.4, 2.46], "surface N (which had bonds to 1 H and 3 Ti)": [-1.45, -1.72]}}, "dipole_of_the_free_adsorbate_debye": 0.88, "work_function_clean_and_covered_eV": [2.49, 3.69], "other_relaxed_structures": [{"binding": "Its Al is bonded to 1 N of the surface. It accepts 2 hydrogen bonds. Within the slab 1 Ti–H bond formed.", "closest_bonds": ["adsorbate Al (which had bonds to 2 C and 1 O) to surface N (which had bonds to 1 H and 3 Ti), 1.98 Å"], "energy_from_the_same_zero_eV": -1.39}], "structure": {"about": "In Å, from the slab's nearest atom, with z along the outward normal.", "cell_ang": [[10.347, 0.0, 0.0], [-5.174, 8.961, 0.0], [0.0, 0.0, 34.0]], "adsorbate": ["Al -0.24 2.55 1.17", "C -1.81 3.47 1.97", "H -1.80 4.57 1.92", "H -1.76 3.24 3.04", "H -2.79 3.13 1.63", "C 1.43 3.23 2.03", "H 1.39 3.02 3.10", "H 1.53 4.32 1.95", "H 2.37 2.80 1.67", "C 1.19 -0.47 2.60", "C -0.24 0.08 2.60", "C -1.26 -1.04 2.70", "O -0.47 0.81 1.42", "H 1.40 -1.04 3.51", "H 1.91 0.34 2.52", "H 1.31 -1.14 1.74", "H -0.35 0.74 3.48", "H -2.27 -0.63 2.66", "H -1.13 -1.73 1.86", "H -1.15 -1.60 3.63"], "nearest_atoms_of_the_slab": ["H 0.00 0.00 0.00", "N 0.16 2.74 -0.76", "H -2.40 4.28 0.02", "H 1.07 3.11 -0.42", "H -2.40 -1.64 0.04", "H 2.71 1.26 0.05", "H 2.77 4.34 0.05", "H 2.76 -1.68 0.04", "H -2.36 1.17 0.04", "H 0.15 -3.19 0.05", "N 0.16 -0.22 -1.01", "H 0.17 5.74 0.04", "H -5.01 2.80 0.05", "N -2.43 4.31 -0.99", "N 2.73 4.29 -0.97", "N 2.74 1.31 -0.97", "N 2.75 -1.68 -0.97", "N -2.42 1.30 -0.97", "N -2.43 -1.68 -0.98", "N 0.15 -3.18 -0.97", "Ti -1.55 2.80 -2.00", "N -5.01 2.80 -0.97", "N 0.16 5.79 -0.97", "Ti 1.02 1.27 -2.05", "Ti -1.56 -0.20 -2.06", "Ti 1.02 -1.67 -2.01", "H -5.03 -0.19 0.05", "Ti 3.61 2.80 -2.02"]}}, "as_the_other_functionals_relaxed_it": {"rev-vdW-DF2": {"lattice_longer_by_percent": 0.1, "bond_from_its_Al_to_N_ang": 2.0}, "vdW-DF2": {"lattice_longer_by_percent": 2.5, "bond_from_its_Al_to_N_ang": 2.06}}, "orbital_levels_from_the_vacuum_eV": {"about": "An empty level within 1.2 eV of the vacuum is left out.", "r²SCAN+rVV10": {"free_adsorbate": {"highest_filled": -6.43}}}, "runs_below": "They are those on the slab with its adsorbate, and any that ran out of memory. The references' had like inputs, and are left out with their warnings. The first steps were stopped after six on purpose, which the DFT code can call a failure.", "run_times": ["run in the DFT code that needed more memory: 39 s on 8 vCPUs (AMD EPYC).", "relaxations with a learned potential, and not DFT (140 atoms): 35 s on one shared H100.", "search for poses with the learned potential PET-MAD-S 1.6.0 and D3 (140 atoms): 1,966 s on 16 vCPUs (AMD EPYC).", "r²SCAN+rVV10 first steps from several poses in the DFT code, 3 runs (140 atoms): 890 to 1,800 s each on 8 vCPUs (AMD EPYC, Intel Xeon).", "r²SCAN+rVV10 relaxation, 5 runs (140 atoms): 84 to 1,207 s each on 8 vCPUs (AMD EPYC).", "r²SCAN+rVV10 single point, 3 runs (140 atoms): 251 to 756 s each on 16 vCPUs (AMD EPYC).", "rev-vdW-DF2 relaxation (140 atoms): 604 s on 8 vCPUs (AMD EPYC).", "rev-vdW-DF2 single point (140 atoms): 80 s on 16 vCPUs (AMD EPYC).", "vdW-DF2 relaxation (140 atoms): 935 s on 8 vCPUs (AMD EPYC).", "vdW-DF2 single point (140 atoms): 96 s on 16 vCPUs (AMD EPYC)."]}